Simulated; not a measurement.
{"formula": "MnPd2Cu", "space_group": "P4/mmm", "property": "electric field gradients and quadrupole couplings", "method": {"name": "r²SCAN", "program": "our DFT code", "known_error": "In our tests on 74 crystals, none a known magnet or with a U, 83 quadrupole couplings lay typically 10% from the measured ones, but small ones can be far off, and in four salts with nearly degenerate d orbitals Fe's Mössbauer splittings were mostly 1.6 to 3 times too large."}, "notes": ["The gradients are for atoms at rest. Vzz is the tensor's principal value of largest size. A coupling is the size of eQVzz/h, for the isotope's tabulated quadrupole moment Q (Stone, IAEA, INDC(NDS)-0833, 2021).", "The gradient at Pd is what is left of large parts that cancel. In our repeats of gradients over 0.3 × 10²¹ V/m² that passed our other checks, our DFT code's and VASP's sizes differed by over a quarter at 3 of 36 sites of Pd and 12 of 55 of Pt.", "The gradients are those of the magnetic state, whose order, uneven filling of the orbitals or slight distortion can give a site a gradient or an asymmetry that the structure's symmetry forbids. Where it makes a site's atoms differ, the largest is given. An NQR line leaves out the hyperfine field of that order, which would split it.", "The remaining notes are on the crystal's structure and ground state.", "r²SCAN can give a metal moments that are too large, or that the real one lacks, and can choose the wrong order."], "caution": "Some of these results are doubtful; see the notes after them.", "values": {"sites": {"Mn": {"Vzz_1e21_V_per_m2": -1.02, "asymmetry": 0.0, "isotope": "55Mn", "quadrupole_coupling_size_MHz": 8.12, "highest_NQR_line_MHz": 2.44}, "Pd": {"Vzz_1e21_V_per_m2": -4.5, "asymmetry": 0.82, "isotope": "105Pd", "quadrupole_coupling_size_MHz": 71.8, "highest_NQR_line_MHz": 19.6}, "Cu": {"Vzz_1e21_V_per_m2": -1.62, "asymmetry": 0.0, "Vzz_axis": "along c", "isotope": "63Cu", "quadrupole_coupling_size_MHz": 8.62, "highest_NQR_line_MHz": 4.31}}}, "structure": {"cell": {"a": 4.002, "c": 3.5}, "sites": [["Mn", "1a", 0, 0, 0], ["Pd", "2e", 0, 0.5, 0.5], ["Cu", "1c", 0.5, 0.5, 0]], "relaxed_in": "r²SCAN", "starting_structure": "a calculated one from the Open Quantum Materials Database"}, "ground_state": {"method": "r²SCAN", "program": "our DFT code", "energy_above_hull_meV_per_atom": 0, "magnetic_order": "ferromagnetic"}, "notes_on_the_results": {"notes": ["By Löwdin's projections, Cu's d orbitals hold 9.78 electrons, and dxy + dx²−y² − (dxz + dyz)/2 − dz² is −0.01, with z along the axis of Vzz. These counts move charge from anions to cations, so they compare only between sites with like neighbours, and to about 0.03 electron. A positive imbalance makes Vzz more positive, but uneven p orbitals, which aren't counted, often outweigh it.", "At Mn and Pd, a coarser mesh of k-points may change the gradient by up to a quarter, or by 0.04 × 10²¹ V/m² where it is small.", "Where the asymmetry is near 1, Vzz's sign and axis say little."]}, "run_times": {"this_property": ["Our DFT code, r²SCAN single point with electric field gradients, 2 runs (4 atoms, spin-polarised): 44 s (6,800 k-points) and 87 s (17,248 k-points) on 16 vCPUs (AMD EPYC).", "Our DFT code, r²SCAN single point (4 atoms, 3,744 k-points, spin-polarised): 87 s on 4 vCPUs (AMD EPYC).", "Together these used 41 vCPU-minutes."]}}